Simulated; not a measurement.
{"formula": "BaSrAgGe3", "space_group": "Fmmm", "property": "orbital make-up of the electronic states", "method": {"name": "r²SCAN, with Löwdin's projections of the states", "program": "our DFT code", "known_error": "In our tests on 61 crystals, our DFT code and VASP agreed within 0.05 eV on a centre and 1 point on a share nine times in ten, but another choice of orbitals often changes a share by 10 to 60% of itself, and typically moves a centre by 0.1 eV, or by 0.3 for an early metal's d and 0.7 for a metal's p."}, "notes": ["Our DFT code projects the states on free atoms' orbitals, made orthogonal by Löwdin's method, and our own script averages over energy, so counts and shares are approximate.", "A shell's centre is the mean energy of the middle 80% of its filled states, over all its element's atoms, and its marks are the means around their 10% and 90% points. Its count includes its share of the bonds, so a formally empty shell has one too.", "Energies are from the Fermi level, and states are counted down to −12 eV, or −17 for Ba 5p, Ge 4s and Ge 4p. A shell may have gaps between its marks, so its centre is a mean and needn't be a level. Weight in a distant band can pull a mark far out, and the centre too.", "Densities of states are of both spins, and are converged to about 5%, except beside narrow peaks and in dips. Those at the Fermi level are averaged over about 0.1 eV, so beside a steep edge they take in its tail.", "The rest of the states lies in shells that aren't named, such as most elements' outer s, or in no orbital, as between the atoms. Most metals' empty p shells aren't projected on, so their neighbours' counts and shares take in part of that weight.", "The empty d shells of Ba and Sr are projected on for the shares, and not for the counts.", "The d shells of Ba and Sr are wide enough to take in part of the neighbours' states, so their weight at the Fermi level can be too high.", "These states are calculated without spin–orbit coupling, which would split Ba 5p."], "structure": {"cell": {"a": 8.779, "b": 9.56, "c": 15.27}, "sites": [["Ba", "8f", 0.25, 0.25, 0.25], ["Sr", "8h", 0, 0.2439, 0], ["Ag", "8i", 0, 0, 0.3358], ["Ge", "8i", 0, 0, 0.162], ["Ge", "16n", 0.2468, 0, 0.0804]], "relaxed_in": "r²SCAN", "starting_structure": "a calculated one from the Open Quantum Materials Database"}, "values": {"filled_shells": {"Ba 5p": {"electrons_per_atom": 6.0, "centre_eV": -13.97, "lower_mark_eV": -14.1, "upper_mark_eV": -13.4}, "Ag 4d": {"electrons_per_atom": 9.8, "centre_eV": -5.48, "lower_mark_eV": -6.0, "upper_mark_eV": -4.8}, "Ge 4s": {"electrons_per_atom": 1.5, "centre_eV": -8.83, "lower_mark_eV": -11.0, "upper_mark_eV": -4.3}, "Ge 4p": {"electrons_per_atom": 3.4, "centre_eV": -2.76, "lower_mark_eV": -7.3, "upper_mark_eV": -0.8}}, "states_at_the_fermi_level_per_eV_per_atom": 0.19, "mean_states_per_eV_per_atom_in_ranges_from_the_fermi_level": {"−1.5 to 0 eV": 0.32, "−0.3 to 0 eV": 0.11, "0 to 0.3 eV": 0.34, "0 to 1.5 eV": 0.41}, "shares_at_the_fermi_level_percent": {"Ge 4p": 40, "Ba 5d": 31, "Sr 4d": 13, "Ge 4s": 3, "Ag 4d": 2, "the rest": 11}, "states_at_the_fermi_level_per_eV_per_atom_of_its_element": {"Ba 5d": 0.35, "Sr 4d": 0.14, "Ag 4d": 0.017, "Ge 4s": 0.013, "Ge 4p": 0.15}}, "ground_state": {"method": "r²SCAN", "program": "our DFT code", "energy_above_hull_meV_per_atom": 12, "magnetic_order": "none"}, "notes_on_the_results": {"notes": ["Within 1.5 eV of the Fermi level the density of states, per eV and atom and averaged over about 0.1 eV, is highest (0.74) at −0.80 eV. It stays above half of that from −0.97 to −0.48 eV. Within 1.5 eV of the Fermi level it is lowest (0.11) at −0.15 eV."]}, "run_times": {"this_property": ["Our DFT code, r²SCAN single point with density of states, 2 runs (12 atoms, 6×6×6 k-mesh, 11×11×11 k-mesh for the density of states): 35 to 53 s each on 16 vCPUs.", "Of these, the runs added for the analysis of the shells (methods run: r²SCAN) used 14 vCPU-minutes.", "Of these, the runs added for the analysis of the Fermi level (methods run: r²SCAN) used 9.3 vCPU-minutes.", "A calculation may also rest on runs that weren't added for it."]}}